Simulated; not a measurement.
{"formula": "CsSrCo2Br8", "space_group": "P-1", "property": "band gap", "method": {"name": "HSE06, without phonons or spin–orbit coupling", "program": "dft", "known_error": "In our tests on 44 magnetic insulators of 3d metals, HSE06 missed the measured gap, mostly an edge of absorption, by 0.7 eV on average, and was usually too wide."}, "notes": ["Whether the gap is direct is judged in the zone of the magnetic cell, which is twice as large as the crystal's primitive cell and folds its bands.", "HSE06 can hold up moments and open a false gap in a compound that is really a metal, as many with one d electron or a mixed valence are.", "The remaining notes are on the crystal's structure and ground state.", "A non-collinear magnetic order, of which none was calculated, may be lower.", "r²SCAN+U+rVV10 can choose the wrong magnetic order, or give one to a crystal that really has none.", "With a U, an order of the d orbitals can distort a crystal far more than it really does."], "values": {"band_gap_eV": 1.01, "gap_type": "direct", "least_direct_gap_eV": 1.01, "sizes_of_the_largest_moments_within_atomic_spheres_μB": {"Co": 2.63, "Br": 0.33}}, "structure": {"cell": {"a": 6.855, "b": 6.945, "c": 10.384, "alpha": 107.76, "beta": 90.55, "gamma": 119.02}, "sites": [["Cs", "1a", 0, 0, 0], ["Sr", "1f", 0.5, 0, 0.5], ["Co", "2i", 0.2687, 0.4938, 0.752], ["Br", "2i", 0.0765, 0.8789, 0.3159], ["Br", "2i", 0.2217, 0.7834, 0.6984], ["Br", "2i", 0.3669, 0.6236, 0.0002], ["Br", "2i", 0.4101, 0.5154, 0.3296]], "relaxed_in": "r²SCAN+U+rVV10 (U = 2.3 eV on Co)", "starting_structure": "a calculated one from the Alexandria database"}, "ground_state": {"method": "r²SCAN+U+rVV10", "program": "dft", "energy_above_hull_meV_per_atom": 96, "band_gap_eV": 0.37, "magnetic_order": "antiferromagnetic"}, "notes_on_the_results": {"notes": ["The remaining notes are on the crystal's structure and ground state.", "The crystal's relaxation began in space group R-3 with 12 atoms in the primitive cell, and didn't keep that symmetry."]}, "run_times": {"this_property": ["HSE06 single point with band energies (24 atoms, 12 k-points, bands at 8 k-points, spin-polarised): 1.8 min on 32 vCPUs (Intel Xeon)."]}}